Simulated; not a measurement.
{"material": "amorphous SiO₂/largely crystalline HfO₂ with an oxide layer of 75% La and 25% Sn", "family": "dipole layers between amorphous silica and largely crystalline hafnia", "design": {"dopant": "Sn", "codopant": "La", "share": 75}, "added_cations_1e14_per_cm2": {"La": 5.44, "Sn": 1.81}, "method": "Learned potentials made this structure. NEP89 quenched the two films, and PET-MAD relaxed them, and then, with every mass set to 25 u, melted the middle of the stack at 5000 K, held it at 3200 K for 4.5 ps, cooled it to 1400 K in 9 ps and then to 100 K, and relaxed it. r²SCAN at 500 eV (PAW, Γ point, dipole correction) then relaxed it for up to 12 steps, towards 0.12 eV/Å. Atoms tagged 0 stayed where the potentials put them, and those tagged 2 moved as one body. The undoped stacks' and crystalline oxides' values were calculated beforehand in the DFT code, with the same PAW files. A threshold shift is the vacuum step of a blank, which is the same stack with a layer of HfO₂, less this stack's.", "check_against_measurements": "This method missed its check: for six elements, differences between mean shifts were 0.32 V off, where 0.25 was allowed and predicting no change gives 0.44. That supports a large change's direction, and not its size. The other quantities are unchecked. No measured shift was compared for Sn.", "limits": "There is no silicon channel, gate metal or fixed charge, and the layer was put at the interface by hand. The potentials have no explicit long-range electrostatics. PET-MAD's energies favour large dipoles more than r²SCAN's do, so it probably exaggerates differences between layers. The slab's free faces can set its gap. The melt's height is fixed by an assumed volume for each oxide, which the added thickness mostly repeats.", "note": "This is one small glass. Its step scatters from glass to glass by 0.6 to 1.2 V, depending on the layer, so only the mean of many is a prediction. A state's shares are as the DFT code divides it among the atoms, and another division would give other shares.", "zero_of_the_shifts": "The blank only adds HfO₂ to HfO₂, which should shift nothing, yet its vacuum step lies 0.26 ± 0.05 V from that of the stack with no layer, for an unknown cause. So the zero of these shifts is unsure by about that much, and those from the blank were mostly more negative than the measured ones.", "threshold_shift_of_all_cells_V": {"mean": -0.511, "standard_error": 0.065, "cells": 123, "mean_from_the_stack_with_no_layer": -0.237}, "r2SCAN": {"vacuum_step_hafnia_less_silica_eV": -1.181, "slab_gap_eV": 4.224, "highest_filled_state_shares": {"O": 0.95, "Si": 0.0, "Hf": 0.04, "La": 0.01, "Sn": 0.0}, "lowest_empty_state_shares": {"O": 0.52, "Si": 0.01, "Hf": 0.18, "La": 0.11, "Sn": 0.18}, "threshold_shift_V": -0.641, "largest_force_left_eV_per_angstrom": 0.088, "dopants": {"La": {"effective_coordination_number": 5.25, "oxygen_bond_angstrom": 2.426, "share_of_its_oxygens_on_Si": 0.38, "share_of_its_oxygens_on_Hf": 0.62}, "Sn": {"effective_coordination_number": 5.74, "oxygen_bond_angstrom": 2.073, "share_of_its_oxygens_on_Si": 0.0, "share_of_its_oxygens_on_Hf": 0.83}}, "Si_O_Si_bridges": 45, "oxygens_on_one_Si": 7, "O_O_bonds": 0}, "structure_from_the_learned_potentials": {"cell_angstrom": [10.5, 10.5, 29.0], "elements": "O O Si O O O O O O Si Si Si Si O O Si O Si O O O Si Si O O Si O O Si O O O O Si O Si Si O O Si O O O O O O O O Si O O O Si O O O O Si Si Si Si O Si Si O O O O O Si O O Hf O O Hf O Hf Hf O O O Hf Hf O O Hf O Hf O Hf O O O Hf O Hf O O O O O Hf O O O O O O O O O O O O O O O O Hf O O Hf Hf O O O Hf O O Hf Hf O O O Hf O O Hf Hf O Hf Hf Hf O O O O La O La La O La La O Sn Sn O O O La O O O", "tags": "110010010100100011101110111010101001111001101001011001010110000100111010212121212121211122222212111112212222111211112111111211222211222212212122111111111111111111111", "positions_angstrom": [[10.308, 3.788, 14.423], [4.394, 8.642, 9.749], [0.344, 5.976, 6.084], [9.718, 9.804, 5.272], [4.935, 2.24, 10.184], [4.152, 6.838, 7.771], [7.251, 0.693, 5.157], [7.762, 7.84, 10.482], [0.529, 8.757, 7.391], [5.175, 1.362, 11.553], [0.458, 9.596, 8.763], [3.5, 6.407, 6.344], [5.692, 5.816, 11.66], [6.832, 5.11, 6.634], [0.654, 3.058, 7.815], [5.507, 4.121, 6.502], [7.134, 10.238, 9.629], [8.275, 9.36, 10.427], [7.798, 5.76, 8.933], [6.113, 8.684, 7.776], [1.541, 2.455, 10.118], [5.642, 3.58, 9.575], [8.251, 6.294, 10.394], [4.323, 5.068, 5.887], [0.384, 8.093, 12.221], [1.541, 9.08, 11.637], [5.282, 7.387, 11.82], [5.189, 3.599, 8.01], [0.353, 2.077, 9.099], [5.562, 2.706, 5.63], [9.733, 5.924, 10.793], [8.28, 10.356, 7.36], [6.975, 1.518, 11.618], [6.818, 10.139, 8.043], [4.544, 0.043, 5.24], [2.248, 2.44, 11.542], [4.184, 3.753, 13.089], [5.243, 10.182, 11.748], [9.565, 9.3, 9.487], [5.759, 1.071, 5.794], [3.595, 9.379, 7.391], [4.887, 0.432, 14.94], [7.242, 3.381, 9.917], [9.48, 6.137, 7.013], [5.149, 2.411, 12.905], [8.721, 3.647, 7.364], [3.735, 7.748, 5.382], [1.509, 9.29, 10.008], [0.486, 8.895, 5.757], [9.413, 2.02, 9.913], [7.31, 5.679, 11.633], [1.92, 6.02, 6.561], [4.563, 8.34, 8.195], [1.076, 2.386, 12.691], [1.916, 9.595, 5.312], [5.187, 4.971, 10.34], [0.292, 7.362, 5.187], [4.532, 8.754, 11.338], [8.134, 2.43, 10.899], [8.717, 0.44, 5.888], [3.476, 9.358, 5.762], [0.119, 4.393, 5.605], [10.071, 3.192, 6.599], [10.096, 2.58, 13.369], [9.642, 1.796, 5.887], [0.574, 0.648, 8.387], [3.066, 8.676, 12.018], [3.308, 1.236, 11.811], [5.108, 5.07, 12.982], [8.234, 5.179, 7.501], [8.616, 9.932, 11.899], [5.866, 0.78, 7.39], [6.602, 5.776, 22.317], [1.347, 7.971, 18.055], [4.853, 6.889, 22.026], [6.6, 6.766, 18.43], [6.6, 4.403, 23.789], [4.887, 4.069, 19.634], [1.354, 3.112, 23.417], [6.5, 0.288, 20.111], [3.103, 4.403, 23.788], [6.565, 5.438, 20.18], [8.353, 8.362, 23.413], [3.116, 1.394, 18.225], [1.355, 9.617, 21.83], [2.808, 2.939, 19.484], [8.421, 4.179, 19.741], [10.115, 0.189, 20.244], [3.101, 5.776, 22.314], [3.102, 9.653, 23.789], [10.103, 0.529, 22.313], [10.102, 4.405, 23.79], [3.103, 1.962, 23.843], [6.603, 7.212, 23.842], [1.301, 9.44, 19.718], [1.354, 4.367, 21.833], [10.093, 6.773, 18.487], [1.327, 5.345, 18.181], [4.88, 5.465, 18.249], [7.45, 2.05, 16.54], [1.368, 0.209, 18.158], [8.351, 4.367, 21.834], [8.353, 3.112, 23.416], [8.919, 7.777, 13.962], [10.103, 1.964, 23.841], [3.102, 7.212, 23.839], [4.853, 1.64, 22.026], [10.103, 7.215, 23.841], [7.367, 9.68, 15.331], [2.708, 9.299, 15.364], [3.067, 8.249, 19.934], [8.351, 9.617, 21.829], [3.177, 0.289, 20.089], [10.126, 5.494, 20.222], [9.615, 1.194, 14.109], [8.35, 5.545, 18.301], [8.352, 6.891, 22.025], [3.11, 5.416, 20.162], [8.487, 8.147, 18.048], [9.846, 9.553, 13.42], [6.655, 8.243, 19.844], [8.299, 0.317, 18.227], [1.403, 7.884, 15.88], [6.602, 0.526, 22.316], [10.06, 6.84, 16.424], [6.843, 2.987, 19.545], [10.102, 9.655, 23.782], [1.354, 8.362, 23.413], [4.852, 9.614, 21.832], [1.354, 1.644, 22.026], [8.428, 9.483, 19.725], [1.222, 4.105, 19.75], [4.854, 4.365, 21.831], [6.603, 1.962, 23.842], [6.603, 9.653, 23.788], [4.853, 8.36, 23.415], [4.811, 7.965, 18.151], [8.352, 1.643, 22.025], [3.102, 0.526, 22.317], [3.132, 6.742, 18.53], [1.352, 6.892, 22.024], [4.856, 9.374, 19.711], [10.102, 5.777, 22.317], [4.854, 3.111, 23.415], [3.456, 3.522, 14.487], [4.865, 0.061, 17.945], [6.74, 7.14, 16.391], [4.834, 2.594, 18.154], [2.791, 0.894, 14.397], [1.319, 6.455, 14.461], [10.047, 1.154, 17.016], [1.869, 4.576, 15.771], [8.964, 3.027, 12.236], [5.015, 8.837, 15.911], [6.938, 1.277, 14.467], [10.306, 9.428, 15.556], [8.484, 8.105, 15.932], [6.543, 1.431, 18.241], [1.13, 10.299, 12.668], [10.12, 8.204, 19.929], [3.067, 3.809, 11.888], [10.021, 5.97, 13.046], [2.065, 2.112, 16.572], [2.978, 6.677, 16.482], [10.065, 3.101, 19.095]]}, "structure_after_r2SCAN": {"cell_angstrom": [10.5, 10.5, 29.0], "elements": "O O Si O O O O O O Si Si Si Si O O Si O Si O O O Si Si O O Si O O Si O O O O Si O Si Si O O Si O O O O O O O O Si O O O Si O O O O Si Si Si Si O Si Si O O O O O Si O O Hf O O Hf O Hf Hf O O O Hf Hf O O Hf O Hf O Hf O O O Hf O Hf O O O O O Hf O O O O O O O O O O O O O O O O Hf O O Hf Hf O O O Hf O O Hf Hf O O O Hf O O Hf Hf O Hf Hf Hf O O O O La O La La O La La O Sn Sn O O O La O O O", "tags": "110010010100100011101110111010101001111001101001011001010110000100111010212121212121211122222212111112212222111211112111111211222211222212212122111111111111111111111", "positions_angstrom": [[10.193, 3.522, 14.407], [4.402, 8.597, 9.749], [0.344, 5.976, 6.084], [9.718, 9.804, 5.272], [4.932, 2.182, 10.116], [4.152, 6.838, 7.771], [7.251, 0.693, 5.157], [7.742, 7.794, 10.404], [0.529, 8.757, 7.391], [5.181, 1.293, 11.467], [0.458, 9.596, 8.763], [3.5, 6.407, 6.344], [5.685, 5.746, 11.669], [6.832, 5.11, 6.634], [0.654, 3.058, 7.815], [5.507, 4.121, 6.502], [7.123, 10.214, 9.622], [8.244, 9.314, 10.411], [7.708, 5.738, 8.899], [6.113, 8.684, 7.776], [1.504, 2.466, 10.139], [5.632, 3.548, 9.567], [8.212, 6.246, 10.342], [4.323, 5.068, 5.887], [0.417, 7.911, 12.102], [1.54, 8.946, 11.54], [5.272, 7.321, 11.844], [5.189, 3.599, 8.01], [0.349, 2.075, 9.088], [5.562, 2.706, 5.63], [9.695, 5.808, 10.643], [8.28, 10.356, 7.36], [6.978, 1.435, 11.519], [6.818, 10.139, 8.043], [4.544, 0.043, 5.24], [2.253, 2.366, 11.538], [4.239, 3.621, 13.089], [5.26, 10.119, 11.719], [9.581, 9.331, 9.535], [5.759, 1.071, 5.794], [3.595, 9.379, 7.391], [4.86, 0.006, 14.717], [7.232, 3.364, 9.905], [9.48, 6.137, 7.013], [5.204, 2.307, 12.823], [8.721, 3.647, 7.364], [3.735, 7.748, 5.382], [1.553, 9.192, 9.925], [0.486, 8.895, 5.757], [9.389, 1.986, 9.838], [7.304, 5.633, 11.604], [1.92, 6.02, 6.561], [4.563, 8.34, 8.195], [1.096, 2.253, 12.708], [1.916, 9.595, 5.312], [5.156, 4.916, 10.356], [0.292, 7.362, 5.187], [4.544, 8.691, 11.328], [8.126, 2.367, 10.834], [8.717, 0.44, 5.888], [3.476, 9.358, 5.762], [0.119, 4.393, 5.605], [10.071, 3.192, 6.599], [10.067, 2.34, 13.325], [9.642, 1.796, 5.887], [0.574, 0.648, 8.387], [3.07, 8.621, 11.995], [3.318, 1.153, 11.722], [5.122, 4.98, 12.994], [8.234, 5.179, 7.501], [8.504, 9.82, 11.92], [5.866, 0.78, 7.39], [6.547, 5.161, 21.989], [1.289, 7.441, 17.772], [4.798, 6.274, 21.698], [6.539, 6.203, 18.077], [6.546, 3.788, 23.461], [4.843, 3.508, 19.314], [1.3, 2.497, 23.089], [6.443, -0.298, 19.803], [3.049, 3.788, 23.46], [6.525, 4.855, 19.844], [8.298, 7.747, 23.085], [3.058, 0.844, 17.948], [1.301, 9.002, 21.502], [2.747, 2.364, 19.214], [8.358, 3.629, 19.402], [10.062, -0.388, 19.902], [3.047, 5.161, 21.986], [3.048, 9.038, 23.461], [10.048, -0.086, 21.985], [10.048, 3.79, 23.462], [3.048, 1.347, 23.516], [6.548, 6.597, 23.514], [1.245, 8.871, 19.394], [1.3, 3.752, 21.505], [10.039, 6.226, 18.162], [1.285, 4.822, 17.871], [4.828, 4.905, 17.926], [7.432, 1.599, 16.32], [1.34, -0.338, 17.86], [8.296, 3.752, 21.506], [8.298, 2.497, 23.088], [8.874, 7.466, 13.692], [10.048, 1.349, 23.513], [3.047, 6.597, 23.511], [4.798, 1.026, 21.698], [10.048, 6.6, 23.513], [7.32, 9.251, 15.108], [2.652, 8.902, 15.11], [3.027, 7.672, 19.631], [8.296, 9.002, 21.501], [3.128, -0.293, 19.779], [10.07, 4.909, 19.89], [9.621, 0.926, 14.013], [8.302, 4.992, 17.958], [8.298, 6.276, 21.697], [3.051, 4.837, 19.835], [8.45, 7.597, 17.747], [9.835, 9.278, 13.296], [6.606, 7.654, 19.514], [8.217, -0.256, 17.923], [1.382, 7.472, 15.61], [6.548, -0.089, 21.988], [10.019, 6.378, 16.09], [6.804, 2.408, 19.247], [10.047, 9.04, 23.454], [1.299, 7.747, 23.085], [4.798, 8.999, 21.504], [1.3, 1.029, 21.698], [8.37, 8.902, 19.405], [1.185, 3.556, 19.43], [4.799, 3.75, 21.503], [6.549, 1.347, 23.514], [6.549, 9.038, 23.46], [4.799, 7.745, 23.087], [4.768, 7.415, 17.828], [8.298, 1.028, 21.697], [3.048, -0.089, 21.989], [3.098, 6.206, 18.225], [1.298, 6.277, 21.696], [4.811, 8.802, 19.391], [10.047, 5.162, 21.989], [4.799, 2.496, 23.087], [3.563, 3.28, 14.483], [4.808, -0.49, 17.642], [6.713, 6.654, 16.069], [4.789, 2.033, 17.88], [2.782, 0.553, 14.224], [1.335, 6.099, 14.161], [9.994, 0.755, 16.824], [1.769, 4.163, 15.535], [8.987, 2.877, 12.185], [4.962, 8.341, 15.588], [6.905, 0.846, 14.24], [10.25, 9.02, 15.361], [8.437, 7.677, 15.662], [6.491, 0.864, 17.943], [1.062, 10.169, 12.522], [10.062, 7.613, 19.632], [3.08, 3.716, 11.924], [9.989, 5.654, 12.884], [1.998, 1.657, 16.335], [2.937, 6.249, 16.191], [10.024, 2.558, 18.735]]}, "run_times": ["melt and quench of 2 cells with the learned potential PET-MAD, 64 runs (165 atoms): 2,073 to 5,273 s each on 4 vCPUs (AMD EPYC, Intel Xeon).", "r²SCAN relaxation, 128 runs (165 atoms): 131 to 2,076 s each on 16 vCPUs (AMD EPYC, Intel Xeon).", "HSE06 single point, 4 runs (165 atoms): 405 to 463 s each on 16 vCPUs (AMD EPYC)."]}